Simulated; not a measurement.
{"formula": "LaPmBr5", "space_group": "P2_1/m", "property": "band gap", "method": {"name": "HSE06, without phonons or spin–orbit coupling", "program": "our DFT code", "known_error": "We have no test on such magnets, and in our tests on 44 magnetic insulators of 3d metals HSE06 missed the measured gap by 0.7 eV on average."}, "notes": ["Whether the gap is direct is judged in the zone of the magnetic cell, which is twice as large as the crystal's primitive cell and folds its bands.", "Real 4f levels can lie within the gap, and absorb light below it.", "The remaining notes are on the crystal's structure and ground state.", "Pm is calculated as trivalent, with its 4f electrons held in the core, so their moment and levels are left out. Its PAW file is pslibrary's, regenerated with an added f projector that was set by agreement with VASP.", "Going by its neighbours Nd and Sm, Pm is probably divalent in salts such as its diiodide, but is held trivalent here. This crystal's salt-forming anions can't take three electrons from each Pm, so it may really hold Pm²⁺, with another gap, volume and energy, or lie above a mixture that does.", "r²SCAN+rVV10 can choose the wrong magnetic order, or give one to a crystal that really has none."], "caution": "The crystal's structure or ground state is in some doubt; see the notes after the results.", "structure": {"cell": {"a": 7.757, "b": 4.193, "c": 13.301, "beta": 88.65}, "sites": [["La", "2e", 0.0705, 0.25, 0.1649], ["Pm", "2e", 0.5757, 0.25, 0.6573], ["Br", "2e", 0.1561, 0.25, 0.9312], ["Br", "2e", 0.3111, 0.25, 0.4894], ["Br", "2e", 0.6685, 0.25, 0.2745], ["Br", "2e", 0.6475, 0.25, 0.8761], ["Br", "2e", 0.9547, 0.25, 0.6702]], "relaxed_in": "r²SCAN+rVV10", "starting_structure": "a calculated one from the Alexandria database"}, "values": {"band_gap_eV": 0.93, "gap_type": "indirect", "least_direct_gap_eV": 1.04, "sizes_of_the_largest_moments_within_atomic_spheres_μB": {"Pm": 0.19, "La": 0.14}}, "ground_state": {"method": "r²SCAN+rVV10", "program": "our DFT code", "energy_above_hull_meV_per_atom": 1, "band_gap_eV": 0.62, "magnetic_order_without_4f_moments": "antiferromagnetic", "kind_of_order_is_decided_in_this_method": false}, "notes_on_the_results": {"notes": ["The remaining notes are on the crystal's structure and ground state.", "The crystal's strongest bonds, judged by their lengths, formed layers before its relaxation, and now form a three-dimensional network.", "The magnetic order is undecided, since the lowest states are too close to rank with confidence.", "The gap depends on the order: in r²SCAN+rVV10 and on the same k-points, another state, with a net moment of 1.0 μB per formula unit, has a gap that is 0.22 eV narrower."]}, "run_times": {"this_property": ["Our DFT code, HSE06 single point with band energies (28 atoms, 15 k-points, bands at 9 k-points, spin-polarised): 19 min on 32 vCPUs (Intel Xeon)."]}}